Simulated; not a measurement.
{"formula": "ScFeIn5", "space_group": "P4/mmm", "property": "altermagnetism and spin splitting", "method": {"name": "r²SCAN", "program": "dft", "known_error": "Its classing of a given order agreed with a second analysis for all 137 antiferromagnets in our tests, so it is as sure as the calculated order and structure."}, "notes": ["In the calculated order, spins are opposed in all of the Fe–Fe pairs at 4.54 Å and in none at 6.42 Å. The real crystal's pattern can be another.", "The remaining notes are on the crystal's structure and ground state.", "r²SCAN puts the magnetic metals Cr, Fe and Co too low in energy beside many of their compounds, so one that has been made can seem unstable, most of all where that element is among its competing phases.", "r²SCAN can give a metal moments that are too large, or that the real one lacks, and can choose the wrong order."], "values": {"is_altermagnet": false, "largest_spin_moment_within_a_sphere_μB": 2.54}, "structure": {"cell": {"a": 4.543, "c": 7.379}, "sites": [["Sc", "1a", 0, 0, 0], ["Fe", "1b", 0, 0, 0.5], ["In", "1c", 0.5, 0.5, 0], ["In", "4i", 0, 0.5, 0.298]], "relaxed_in": "r²SCAN", "starting_structure": "a calculated one from the Alexandria database"}, "ground_state": {"method": "r²SCAN", "program": "dft", "energy_above_hull_meV_per_atom": 43, "magnetic_order": "antiferromagnetic"}, "notes_on_the_results": {"notes": ["It isn't an altermagnet, since a translation takes one spin's atoms to the other's, which makes the two spins' bands the same at every k-point. None of the orders that were searched is one."]}}